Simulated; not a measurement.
{"formula": "Hf4Fe5Al", "space_group": "P4/mmm", "property": "optical response and colour of a metal", "method": {"name": "r²SCAN", "program": "dft", "known_error": "In our tests on 21 metals, its reflectance near 633 nm missed the measured one by 4 percentage points in the median, but by 19 to 28 in copper, TiN and AuAl₂, and in an earlier test by 38 in VN."}, "notes": ["The spectrum is that of independent particles, without local fields or spin–orbit coupling. The free electrons' damping isn't calculated, but taken as 0.1 eV. The transitions between bands are smeared by 0.1 eV, and their lifetimes, which would smooth peaks and dips, are left out.", "A reflectance is a flat surface's at normal incidence, and the colour is that of its mirror reflection in daylight. They and ε are means over polarisations. The film is free-standing and has that mean ε, and the sunlight is AM1.5G. The sphere is far smaller than the wavelength, and a value for a range is a mean over photon energy. The dip is the lowest clear local minimum from 390 to 750 nm, and its place is only rough.", "These are the figures of the magnetic order that is given, and can change much with that order. The plasma energy and colour can be far off if the moments are false.", "The lowest plasmon is taken as the first energy at which ε₁ rises through zero with an ε₂ under 2, or under 5 if that zero is sharp. The strongest peak of energy loss can lie far higher. Over 8 eV ε₁ often grazes zero, so the plasmon can be many eV wide, and another zero could have counted. Its energy hasn't been tested against measurement.", "The remaining notes are on the crystal's structure and ground state.", "r²SCAN puts the magnetic metals Cr, Fe and Co too low in energy beside many of their compounds, so one that has been made can seem unstable, most of all where that element is among its competing phases.", "r²SCAN can give a metal moments that are too large, or that the real one lacks, and can choose the wrong order."], "values": {"unscreened_plasma_energy_of_free_electrons_eV": 3.16, "least_unscreened_plasma_energy_over_polarisations_eV": 1.38, "polarisation_of_plasmon_and_onset": "across c", "lowest_plasmon_eV": 18.85, "interband_onset_eV": null, "reflectance_percent": {"450 nm": 48, "550 nm": 50, "633 nm": 50, "650 nm": 51}, "permittivity_at_633_nm": {"ε1": 4.9, "ε2": 20}, "dip_in_reflectance": {"wavelength_nm": 450, "reflectance_percent": 48}, "interband_ε2": {"0.5 eV": 44, "0.75 eV": 36, "1 eV": 34, "1.25 eV": 30, "1.5 eV": 25, "2 eV": 20, "3 eV": 20, "5 eV": 11}, "colour_CIELAB": {"L*": 76, "a*": 0, "b*": 2, "C*": 2}, "sunlight_absorbed_by_an_opaque_piece_percent": 46, "daylight_through_a_10_nm_film_percent": 23, "width_of_hyperbolic_range_eV": 0.0, "absorption_of_a_small_sphere_in_water_um2_per_um3": {"400 to 700 nm": 11, "700 to 1350 nm": 4.9}, "mean_interband_ε2_from_800_to_2500_nm": 33}, "structure": {"cell": {"a": 3.161, "c": 15.046}, "sites": [["Hf", "2g", 0, 0, 0.103], ["Hf", "2g", 0, 0, 0.309], ["Fe", "1c", 0.5, 0.5, 0], ["Fe", "2h", 0.5, 0.5, 0.2075], ["Fe", "2h", 0.5, 0.5, 0.4202], ["Al", "1b", 0, 0, 0.5]], "relaxed_in": "r²SCAN", "starting_structure": "a calculated one from the Alexandria database"}, "ground_state": {"method": "r²SCAN", "program": "dft", "energy_above_hull_meV_per_atom": 153, "magnetic_order": "ferrimagnetic"}, "notes_on_the_results": {"notes": ["The free electrons' plasma energy is 3.16 eV (3.7 across c and 1.4 along c). The plasmon is given for light polarised across c, where the crystal conducts best. That polarisation's ε₁ first rises through zero at 0.96 eV, but with an ε₂ of 29 that is too damped to count as a plasmon. The lowest zero that is sharp, or has little loss, is the plasmon at 18.85 eV.", "For light polarised across c, the ε₂ of the transitions between bands is already over 1 at 0.3 eV, the lowest energy that is looked at, so no onset is given. A clear window, in which it stays under 1 just above the plasmon, is looked for only where the plasmon lies under 5 eV.", "At 633 nm, depending on the polarisation, it reflects 49% across c and 52% along c, a contrast of 3 points.", "The absorption of a small sphere of it in water has no strong, clear peak between 0.5 and 5 eV, but rises to 48 μm² per μm³ by 5 eV. The sphere's plasmon needs ε₁ near −3.5 and a small ε₂.", "From 0.3 eV, the lowest energy that is looked at, to 0.95 eV, ε₁ is negative for one polarisation and positive for another, and that is the widest of several such stretches. But to count as hyperbolic it has to be larger in size than ε₂ in both, and no such range is 0.05 eV wide. Within that stretch it comes nearest at 0.51 eV, where ε is −32 + 53i across c and 27 + 44i along c."]}, "run_times": {"this_property": ["r²SCAN single point with independent-particle optics (10 atoms, 576 k-points, 288-point k-mesh for the optics, 189 bands, k·p interpolation between the k-points, spin-polarised): 7.6 min on 4 vCPUs (Intel Xeon)."]}}